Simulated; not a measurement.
{"formula": "Ti4C3P", "space_group": "R-3m", "property": "electric field gradients and quadrupole couplings", "method": {"name": "r²SCAN", "program": "dft", "known_error": "In our tests on 74 crystals, 83 quadrupole couplings of various elements lay typically 10% from the measured ones, and within 25% four times in five, though small ones can be far off."}, "notes": ["The gradients are for atoms at rest. Vzz is the tensor's principal value of largest size. A coupling is the size of eQVzz/h, for the isotope's tabulated quadrupole moment Q (Stone, IAEA, INDC(NDS)-0833, 2021). A site's number counts its element's sites in the structure's order."], "caution": "Some of these results are doubtful; see the notes after them.", "structure": {"cell": {"a": 3.137, "c": 32.008}, "sites": [["Ti", "6c", 0, 0, 0.1124], ["Ti", "6c", 0, 0, 0.3708], ["C", "3a", 0, 0, 0], ["C", "6c", 0, 0, 0.255], ["P", "3b", 0, 0, 0.5]], "relaxed_in": "r²SCAN", "starting_structure": "a calculated one, made by putting other elements into a structure from the Materials Project or the Crystallography Open Database and relaxing it with the learned potential PET-OMat"}, "values": {"sites": {"Ti1": {"Vzz_1e21_V_per_m2": 0.98, "asymmetry": 0.0, "Vzz_axis": "along c", "isotope": "49Ti", "quadrupole_coupling_size_MHz": 5.87, "highest_NQR_line_MHz": 1.26}, "Ti2": {"Vzz_1e21_V_per_m2": 0.05, "asymmetry": 0.0, "Vzz_axis": "along c", "isotope": "49Ti", "quadrupole_coupling_size_MHz": 0.311, "highest_NQR_line_MHz": 0.067}, "C1": {"Vzz_1e21_V_per_m2": 0.4, "asymmetry": 0.0}, "C2": {"Vzz_1e21_V_per_m2": 0.26, "asymmetry": 0.0}, "P": {"Vzz_1e21_V_per_m2": -3.69, "asymmetry": 0.0}}}, "ground_state": {"method": "r²SCAN", "program": "dft", "energy_above_hull_meV_per_atom": 40, "magnetic_order": "none"}, "notes_on_the_results": {"notes": ["At Ti2, a coarser mesh of k-points changes the gradient by 10%.", "At C1, C2 and P, a coarser mesh of k-points may change the gradient by up to a quarter, or by 0.04 × 10²¹ V/m² where it is small."]}, "run_times": {"this_property": ["r²SCAN single point with electric field gradients (8 atoms, 5,292 k-points): 11 s on 16 vCPUs (AMD EPYC).", "r²SCAN single point with electric field gradients (8 atoms, 2,000 k-points): 16 s on 4 vCPUs (AMD EPYC).", "Together these used 4.0 vCPU-minutes."]}}